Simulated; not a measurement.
{"subject": "A step of wet etching: the Ge–O bond of Ge(OGeH₃)(OH)₂–OGeH₃, attacked in water by HF₂⁻, with 3 further water molecules", "context": "The cluster is a free molecule that stands for one site of GeO₂, with no lattice to hold it. The etchant is met in buffered and dilute HF. Clusters and etchants are crossed systematically, so this needn't be a workable etch, and one step's rate isn't a film's etch rate.", "cluster_smiles": "[OH][Ge:1]([OH])([O][GeH3])[O:2][GeH3]", "etchant_smiles": "[F-:3].F", "numbered_atoms": "1 is the centre, 2 leaves it, and 3 or an atom like it attacks. Protons on N, O, S and halogens are free to move, so the names are of the starting forms.", "total_charge": -1, "method": {"search": "A learned potential (OrbMol-v2), with a correction for the solvent that we fitted to DFT, searched at random for the complexes, intermediates and saddles, with protons passing directly or by way of the other molecules. It kept only paths on which the named etchant breaks the named bond, though a water may bind the centre too, and which leave the cluster's other bonds whole. So an attack by another of the molecules, on another bond or on a capping group may be faster. Most of that search ran on a quicker network that we taught to copy the potential, which then refined the lowest. All structures are closed shells, so no path by way of radicals, or of the solid's own electrons and holes, was searched.", "structures_and_vibrations": "B3LYP-D4 in PySCF, in a C-PCM continuum of water with SMD's radii (but at least 2 Å for metals), then converged the lowest candidates, followed each saddle downhill to both its ends by relaxations in short steps, and gave the vibrations, by differences of its forces. Its basis is def2-SVP on H to F, and def2-TZVP on heavier atoms without the main groups' f functions, with diffuse functions on N, chalcogens and halogens. Every structure, vibration and energy here is from DFT or beyond. ", "energies": "Final energies are single points by PySCF, in the def2-TZVPD basis with density fitting, in SMD's continuum of water at 25 °C, with SMD18's radii for Br and I and at least 2 Å for each metal. Elements past Kr have def2's scalar-relativistic core potentials, and there is no other relativity, no spin–orbit coupling and no counterpoise correction. The second continuum is C-PCM, with 1.2 times the van der Waals radii (1.32 Å for H, and at least 2.4 Å for metals) and no surface tensions. The values in a vacuum are on the same structures. There most ions with two or more negative charges don't bind their last electrons, which only the basis holds in. CCSD(T) is a composite estimate of its basis limit in a vacuum, with ωB97M-V's solvation energy added: Hartree–Fock in quadruple zeta, MP2's correlation extrapolated from triple and quadruple zeta (both by PySCF), and Psi4's DLPNO-CCSD(T) less its local MP2 in triple zeta, with its normal cut-offs, but for a tight one on pairs and looser ones on triples. The bases are jun-cc-pV(n+d)Z for H, B to F and Al to Cl, cc-pwCVnZ for the d block, and aug-cc-pwCVnZ less its highest diffuse shell for the heavier p block, with core potentials from Cu on. The d block's outer cores and the heavier p block's d shells are correlated, and other cores are frozen. On 14 small reactions of ours, the local approximation was 0.014 eV (0.6% of their mean size) from canonical CCSD(T) on average, and at most 0.04 eV (3%), and bound every complex a little too weakly.", "charges_and_bond_orders": "Charges, Wiberg's bond orders (both in intrinsic atomic orbitals) and frontier levels are ωB97M-V's in SMD. Atoms are numbered by their lines in that point's own structure, and angles are in degrees.", "free_energies": "A free energy adds to each method's energy the zero-point and thermal terms of a rigid rotor and harmonic oscillator, with Grimme's free-rotor entropy for soft modes, at 1 mol/L. Each state is the lowest arrangement that was found for it, with no symmetry number or entropy of conformers, so values are for one bond. Changes of conformer and of hydrogen bonds, the moves of protons away from an intermediate's centre or within the reactants' and products' complexes, and a metal's uptake of water are all taken to be fast.", "barriers_and_rates": "The barrier is the largest rise in free energy along the path, from the separate reactants, their complex, or any intermediate that is reached before that rise's top. B3LYP-D4, with estimated thermal terms, judges which minima off the path are so reached. But where such a minimum seemed deep enough to raise the barrier, and its way in lay within about 30 kJ/mol of that top, ωB97M-V at 25 °C settles it for all methods. Every method's barrier is along the path that is lowest by ωB97M-V, which needn't be its own lowest. Rates are Eyring's, with no tunnelling or recrossing. The continuum is that of pure water at 25 °C at every temperature, which is a rough stand-in for a hot or concentrated bath, and its own entropy is counted in the energy. Bringing molecules together costs a gas's entropy here, so a barrier from the separate reactants probably grows too fast with temperature, by roughly 15 kJ/mol in 100 K, and these rates give no reliable activation energy."}, "known_errors": "These calculations missed their check against measurements, in every method. On 31 measured rates of molecules in water, ωB97M-V's barriers are 13 kJ/mol (17%) off on average, which is over a hundredfold in rate. It orders 49 of 53 clearly different pairs of molecules' rates rightly, but its differences are about as far off as the measured ones are large. Against 19 etch rates of Si, Ge and their compounds, each taken as one site's barrier, it's 27 kJ/mol (30%) off, and orders only 16 of 21 clear pairs rightly, so it doesn't predict selectivities. Its 22 activation energies are 30 kJ/mol (51%) too low on average. No molecule tested an oxidation, fluoride's attack on Si, or any bond of Si or Ge but Si–O, and nothing tested HfO₂, ZrO₂, a low-k film or any III–V compound but AlN. In our own tests, three new searches in place of the one, with an earlier and less thorough way of following them up, moved 102 barriers by 4 kJ/mol (6%) on average, 13 of them by over 10, and by at most 26. Converging and vibrating the structures again in a triple-zeta basis on every atom moved 21 smaller cases' barriers by 1.2 kJ/mol (1.4%) on average, and by at most 4. The forces leave out the grid's response. Adding it, on a finer grid, moved 34 structures' free energies by 0.3 kJ/mol on average (0.4% of a typical barrier), and by at most 3.", "separate_reactants": {"about": "The zero of every level is the cluster alone at 1 mol/L, and the etchant together with its waters at 1 mol/L, each in the continuum. The etchant's waters are arranged as in a further search, for forms with fewer hydrogen bonds, whose softer vibrations lower the free energy. ", "cluster": {"centre": "Ge2", "centre's_charge": 1.76, "centre's_neighbours": [{"atoms": "Ge2–O6", "group": "O(Ge), which leaves", "length_ang": 1.757, "bond_order": 0.79, "charge": -0.94, "hydrogen_bonds_accepted": 0}, {"atoms": "Ge2–O1", "group": "OH", "length_ang": 1.782, "bond_order": 0.76, "charge": -0.87, "hydrogen_bonds_accepted": 0, "angle_from_the_leaving_atom": 114}, {"atoms": "Ge2–O3", "group": "OH", "length_ang": 1.782, "bond_order": 0.76, "charge": -0.87, "hydrogen_bonds_accepted": 0, "angle_from_the_leaving_atom": 103}, {"atoms": "Ge2–O4", "group": "O(Ge)", "length_ang": 1.758, "bond_order": 0.8, "charge": -0.94, "hydrogen_bonds_accepted": 0, "angle_from_the_leaving_atom": 114}], "highest_filled_eV": -10.686, "lowest_empty_eV": 0.555}, "etchant_with_its_waters": {"molecules": "HF₂⁻ + 3 H₂O", "highest_filled_eV": -11.33, "imaginary_modes_counted_as_real_per_cm": ["52i"]}}, "mechanism": "associative: the centre takes a new group, and the bond breaks afterwards", "lowest_path_found": [{"point": "the reactants' complex", "molecules": "Ge₃H₈O₄ + HF + F⁻ + 3 H₂O", "free_energy_at_25_C_kJ_per_mol": {"PBE0-D3(BJ)": 19.9, "r²SCAN-D4": 13.2, "LC-ωPBE-D3(BJ)": 32.3, "ωB97M-V in C-PCM": 22.9}, "energy_without_thermal_terms_by_ωB97M-V_kJ_per_mol": -51.1, "centre": "Ge2", "centre's_charge": 1.74, "centre's_neighbours": [{"atoms": "Ge2–O6", "group": "O(Ge), which leaves", "length_ang": 1.784, "bond_order": 0.72, "charge": -0.92, "hydrogen_bonds_accepted": 1}, {"atoms": "Ge2–O1", "group": "OH", "length_ang": 1.767, "bond_order": 0.8, "charge": -0.91, "hydrogen_bonds_accepted": 0, "angle_from_the_leaving_atom": 108}, {"atoms": "Ge2–O3", "group": "OH", "length_ang": 1.768, "bond_order": 0.8, "charge": -0.9, "hydrogen_bonds_accepted": 0, "angle_from_the_leaving_atom": 111}, {"atoms": "Ge2–O4", "group": "O(Ge)", "length_ang": 1.76, "bond_order": 0.8, "charge": -0.94, "hydrogen_bonds_accepted": 0, "angle_from_the_leaving_atom": 111}]}, {"point": "saddle 1", "what": "Between the two ends of its descents, Ge2–F8 forms.", "unstable_mode_per_cm": "97i", "that_mode_mostly_changes": ["Ge2–F8"], "free_energy_at_25_C_kJ_per_mol": {"ωB97M-V": 39.7, "PBE0-D3(BJ)": 42.8, "r²SCAN-D4": 31.8, "LC-ωPBE-D3(BJ)": 49.2, "ωB97M-V in C-PCM": 30.6}, "energy_without_thermal_terms_by_ωB97M-V_kJ_per_mol": -44.3, "centre": "Ge2", "centre's_charge": 1.73, "centre's_neighbours": [{"atoms": "Ge2–O6", "group": "O(Ge), which leaves", "length_ang": 1.789, "bond_order": 0.71, "charge": -0.93, "hydrogen_bonds_accepted": 1}, {"atoms": "Ge2–O1", "group": "OH", "length_ang": 1.784, "bond_order": 0.76, "charge": -0.87, "hydrogen_bonds_accepted": 0, "angle_from_the_leaving_atom": 101}, {"atoms": "Ge2–O3", "group": "OH", "length_ang": 1.788, "bond_order": 0.75, "charge": -0.84, "hydrogen_bonds_accepted": 1, "angle_from_the_leaving_atom": 99}, {"atoms": "Ge2–O4", "group": "O(Ge)", "length_ang": 1.776, "bond_order": 0.74, "charge": -0.91, "hydrogen_bonds_accepted": 1, "angle_from_the_leaving_atom": 103}, {"atoms": "Ge2–F8", "group": "F", "length_ang": 2.391, "bond_order": 0.16, "charge": -0.64, "hydrogen_bonds_accepted": 1, "angle_from_the_leaving_atom": 174}]}, {"point": "intermediate 1", "what": "an adduct", "molecules": "Ge₃H₈O₄F⁻ + HF + 3 H₂O", "free_energy_at_25_C_kJ_per_mol": {"ωB97M-V": 18.9, "PBE0-D3(BJ)": 23.6, "r²SCAN-D4": 7.8, "LC-ωPBE-D3(BJ)": 27.6, "ωB97M-V in C-PCM": 7.5}, "energy_without_thermal_terms_by_ωB97M-V_kJ_per_mol": -64.8, "centre": "Ge2", "centre's_charge": 1.74, "centre's_neighbours": [{"atoms": "Ge2–O6", "group": "O(Ge), which leaves", "length_ang": 1.883, "bond_order": 0.54, "charge": -0.87, "hydrogen_bonds_accepted": 1}, {"atoms": "Ge2–O1", "group": "OH", "length_ang": 1.805, "bond_order": 0.73, "charge": -0.89, "hydrogen_bonds_accepted": 0, "angle_from_the_leaving_atom": 91}, {"atoms": "Ge2–O3", "group": "OH", "length_ang": 1.811, "bond_order": 0.7, "charge": -0.85, "hydrogen_bonds_accepted": 1, "angle_from_the_leaving_atom": 89}, {"atoms": "Ge2–O4", "group": "O(Ge)", "length_ang": 1.797, "bond_order": 0.7, "charge": -0.91, "hydrogen_bonds_accepted": 1, "angle_from_the_leaving_atom": 91}, {"atoms": "Ge2–F8", "group": "F", "length_ang": 1.892, "bond_order": 0.46, "charge": -0.65, "hydrogen_bonds_accepted": 0, "angle_from_the_leaving_atom": 178}]}, {"point": "saddle 2", "what": "Between the two ends of its descents, H24 moves from O11 to O6.", "unstable_mode_per_cm": "421i", "that_mode_mostly_changes": ["O6–H24", "O11–H24"], "free_energy_at_25_C_kJ_per_mol": {"ωB97M-V": 36.4, "PBE0-D3(BJ)": 34.6, "r²SCAN-D4": 14.2, "LC-ωPBE-D3(BJ)": 43.4, "ωB97M-V in C-PCM": 24.0}, "energy_without_thermal_terms_by_ωB97M-V_kJ_per_mol": -51.3, "centre": "Ge2", "centre's_charge": 1.74, "centre's_neighbours": [{"atoms": "Ge2–O6", "group": "O(Ge), which leaves", "length_ang": 1.91, "bond_order": 0.52, "charge": -0.87, "hydrogen_bonds_accepted": 1}, {"atoms": "Ge2–O1", "group": "OH", "length_ang": 1.822, "bond_order": 0.68, "charge": -0.86, "hydrogen_bonds_accepted": 1, "angle_from_the_leaving_atom": 89}, {"atoms": "Ge2–O3", "group": "OH", "length_ang": 1.789, "bond_order": 0.76, "charge": -0.91, "hydrogen_bonds_accepted": 0, "angle_from_the_leaving_atom": 95}, {"atoms": "Ge2–O4", "group": "O(Ge)", "length_ang": 1.789, "bond_order": 0.73, "charge": -0.94, "hydrogen_bonds_accepted": 0, "angle_from_the_leaving_atom": 89}, {"atoms": "Ge2–F8", "group": "F", "length_ang": 1.889, "bond_order": 0.45, "charge": -0.65, "hydrogen_bonds_accepted": 0, "angle_from_the_leaving_atom": 176}], "other_changing_bonds": [{"atoms": "O6–H24", "length_ang": 1.26, "bond_order": 0.37}, {"atoms": "O11–H24", "length_ang": 1.156, "bond_order": 0.47}]}, {"point": "intermediate 2", "what": "an adduct", "molecules": "Ge₃H₉O₄F + F⁻ + 3 H₂O", "free_energy_at_25_C_kJ_per_mol": {"ωB97M-V": 23.0, "PBE0-D3(BJ)": 28.2, "r²SCAN-D4": 12.3, "LC-ωPBE-D3(BJ)": 31.8, "ωB97M-V in C-PCM": 16.3}, "energy_without_thermal_terms_by_ωB97M-V_kJ_per_mol": -70.4, "centre": "Ge2", "centre's_charge": 1.75, "centre's_neighbours": [{"atoms": "Ge2–O6", "group": "OH(Ge), which leaves", "length_ang": 2.016, "bond_order": 0.41, "charge": -0.8, "hydrogen_bonds_accepted": 0}, {"atoms": "Ge2–O1", "group": "OH", "length_ang": 1.795, "bond_order": 0.74, "charge": -0.88, "hydrogen_bonds_accepted": 0, "angle_from_the_leaving_atom": 89}, {"atoms": "Ge2–O3", "group": "OH", "length_ang": 1.793, "bond_order": 0.74, "charge": -0.86, "hydrogen_bonds_accepted": 1, "angle_from_the_leaving_atom": 90}, {"atoms": "Ge2–O4", "group": "O(Ge)", "length_ang": 1.786, "bond_order": 0.72, "charge": -0.92, "hydrogen_bonds_accepted": 1, "angle_from_the_leaving_atom": 87}, {"atoms": "Ge2–F8", "group": "F", "length_ang": 1.839, "bond_order": 0.5, "charge": -0.63, "hydrogen_bonds_accepted": 0, "angle_from_the_leaving_atom": 179}]}, {"point": "saddle 3", "what": "Between the two ends of its descents, Ge2–O6 breaks.", "unstable_mode_per_cm": "75i", "that_mode_mostly_changes": ["Ge2–O6"], "free_energy_at_25_C_kJ_per_mol": {"ωB97M-V": 39.6, "PBE0-D3(BJ)": 40.1, "r²SCAN-D4": 30.0, "LC-ωPBE-D3(BJ)": 47.7, "ωB97M-V in C-PCM": 32.1}, "energy_without_thermal_terms_by_ωB97M-V_kJ_per_mol": -49.2, "centre": "Ge2", "centre's_charge": 1.79, "centre's_neighbours": [{"atoms": "Ge2–O6", "group": "OH(Ge), which leaves", "length_ang": 2.767, "bond_order": 0.09, "charge": -0.86, "hydrogen_bonds_accepted": 1}, {"atoms": "Ge2–O1", "group": "OH", "length_ang": 1.772, "bond_order": 0.78, "charge": -0.87, "hydrogen_bonds_accepted": 0, "angle_from_the_leaving_atom": 69}, {"atoms": "Ge2–O3", "group": "OH", "length_ang": 1.755, "bond_order": 0.82, "charge": -0.86, "hydrogen_bonds_accepted": 1, "angle_from_the_leaving_atom": 84}, {"atoms": "Ge2–O4", "group": "O(Ge)", "length_ang": 1.757, "bond_order": 0.78, "charge": -0.91, "hydrogen_bonds_accepted": 1, "angle_from_the_leaving_atom": 83}, {"atoms": "Ge2–F8", "group": "F", "length_ang": 1.777, "bond_order": 0.6, "charge": -0.59, "hydrogen_bonds_accepted": 0, "angle_from_the_leaving_atom": 169}]}, {"point": "the products' complex", "molecules": "Ge₂H₅O₃F₂⁻ + GeH₄O + 3 H₂O", "free_energy_at_25_C_kJ_per_mol": {"ωB97M-V": 0.1, "PBE0-D3(BJ)": 6.8, "r²SCAN-D4": -10.0, "LC-ωPBE-D3(BJ)": 13.0, "ωB97M-V in C-PCM": -2.6}, "energy_without_thermal_terms_by_ωB97M-V_kJ_per_mol": -95.4, "centre": "Ge2", "centre's_charge": 1.78, "centre's_neighbours": [{"atoms": "Ge2–O6", "group": "OH(Ge), which leaves", "length_ang": 3.805, "bond_order": 0, "charge": -0.86, "hydrogen_bonds_accepted": 1}, {"atoms": "Ge2–O1", "group": "OH", "length_ang": 1.802, "bond_order": 0.72, "charge": -0.86, "hydrogen_bonds_accepted": 1}, {"atoms": "Ge2–O3", "group": "OH", "length_ang": 1.799, "bond_order": 0.74, "charge": -0.88, "hydrogen_bonds_accepted": 0}, {"atoms": "Ge2–O4", "group": "O(Ge)", "length_ang": 1.79, "bond_order": 0.72, "charge": -0.92, "hydrogen_bonds_accepted": 1}, {"atoms": "Ge2–F8", "group": "F", "length_ang": 1.835, "bond_order": 0.5, "charge": -0.65, "hydrogen_bonds_accepted": 0}, {"atoms": "Ge2–F9", "group": "F", "length_ang": 1.91, "bond_order": 0.42, "charge": -0.63, "hydrogen_bonds_accepted": 1}]}], "barrier": {"at_25_C_kJ_per_mol": {"ωB97M-V": 39.7, "PBE0-D3(BJ)": 42.8, "r²SCAN-D4": 31.8, "LC-ωPBE-D3(BJ)": 49.2, "ωB97M-V in C-PCM": 32.1}, "range_over_the_methods_kJ_per_mol": 17.4, "that_range_as_percent_of_ωB97M-V's_barrier": 44, "by_ωB97M-V_it_runs": "from the separate reactants to saddle 1", "its_parts_by_ωB97M-V_kJ_per_mol": {"energy_in_a_vacuum": -116.6, "the_continuum": 72.3, "zero_point_energy": 15.5, "thermal_enthalpy": -8.0, "minus_T_times_entropy": 76.4}, "the_same_rise_by_the_structures'_B3LYP-D4_kJ_per_mol": 39.2}, "rates": [{"celsius": 25, "barrier_by_ωB97M-V_kJ_per_mol": 39.7, "log10_of_the_rate_per_second_with_1_mol_per_L_of_etchant": {"ωB97M-V": 5.8, "PBE0-D3(BJ)": 5.3, "r²SCAN-D4": 7.2, "LC-ωPBE-D3(BJ)": 4.2, "ωB97M-V in C-PCM": 7.2}, "log10_of_the_dilute_rate_constant_from_the_separate_reactants_by_ωB97M-V_L_per_mol_s": 5.8}, {"celsius": 80, "barrier_by_ωB97M-V_kJ_per_mol": 53.2, "log10_of_the_rate_per_second_with_1_mol_per_L_of_etchant": {"ωB97M-V": 5.0, "PBE0-D3(BJ)": 4.6, "r²SCAN-D4": 6.2, "LC-ωPBE-D3(BJ)": 3.6, "ωB97M-V in C-PCM": 6.1}}], "net_reaction": {"about": "That bond's reaction with the neutral reagent, between separate molecules in the continuum with no explicit water, each at 1 mol/L but for water, which is pure. Against eight measured equilibria, ωB97M-V's net reactions are 28 kJ/mol (109%) too favourable for the four in which HF replaces a borate's OH, and 6 (47%) off on average for the rest. Against the NBS tables (Wagman et al., J. Phys. Chem. Ref. Data 11, Suppl. 2, 1982), ωB97M-V in SMD hydrates a lone HF 14 kJ/mol (43%) too weakly, and a water 4 kJ/mol (16%) too strongly, which by itself makes the side with HF too high.", "smiles": "F + [OH][Ge]([OH])([O][GeH3])[O][GeH3] >> [OH][GeH3] + [OH][Ge]([OH])([F])[O][GeH3]", "free_energy_at_25_C_kJ_per_mol": {"ωB97M-V": -23.9, "PBE0-D3(BJ)": -23.2, "r²SCAN-D4": -27.5, "LC-ωPBE-D3(BJ)": -21.8, "CCSD(T)": -19.5, "ωB97M-V in C-PCM": -19.9}, "energy_without_thermal_terms_by_ωB97M-V_kJ_per_mol": -15.8}, "starts_in_the_search": 9870, "series": ["Ge(OH)–OGeH₃, with OH or OGeH₃ on the centre, in which what changes is the number of OGeH₃ groups on the centre", "Ge(OGeH₃)(OH)₂–OGeH₃ with each etchant"], "structures_ang": {"the separate cluster": ["O -1.786 -1.511 1.162", "Ge -1.208 -0.188 0.117", "O -2.558 0.768 -0.544", "O -0.301 -1.041 -1.124", "Ge 1.072 -0.433 -2.169", "O -0.264 1.023 0.970", "Ge 1.328 0.839 1.852", "H -2.371 -1.189 1.867", "H -3.174 0.222 -1.059", "H 2.265 -0.164 -1.240", "H 1.317 -1.597 -3.135", "H 0.587 0.843 -2.875", "H 1.743 -0.637 1.767", "H 1.042 1.293 3.290", "H 2.304 1.771 1.123"], "the reactants' complex": ["O 1.131 -0.858 1.409", "Ge 0.063 -1.262 0.061", "O -1.657 -1.258 0.469", "O 0.380 -2.919 -0.439", "Ge 1.902 -3.641 -1.142", "O 0.406 -0.124 -1.270", "Ge 0.091 -0.354 -3.060", "F -1.695 3.073 -0.283", "F 1.192 1.641 2.048", "O 0.557 2.368 -0.285", "O -0.938 1.574 3.517", "O -2.588 1.087 1.377", "H 1.147 0.117 1.650", "H -1.983 -0.368 0.793", "H 2.921 -2.506 -1.328", "H 2.369 -4.690 -0.123", "H 1.471 -4.271 -2.474", "H 0.328 1.045 -3.639", "H 1.102 -1.393 -3.562", "H -1.361 -0.832 -3.214", "H 0.547 1.483 -0.739", "H 0.826 2.144 0.667", "H -0.646 2.761 -0.284", "H -0.090 1.651 2.993", "H -1.071 2.444 3.920", "H -2.350 1.806 0.753", "H -2.053 1.283 2.186"], "saddle 1": ["O 2.494 0.079 1.183", "Ge 0.806 0.279 0.643", "O -0.321 1.210 1.672", "O 0.075 -1.123 -0.167", "Ge 0.558 -1.780 -1.806", "O 1.001 1.467 -0.681", "Ge 2.498 1.944 -1.594", "F 0.580 -1.106 2.578", "F -1.384 -2.216 3.088", "O -2.882 1.075 0.493", "O -2.500 -1.700 0.581", "O -1.497 1.840 -1.872", "H 2.500 -0.529 1.942", "H -0.436 0.725 2.507", "H -0.297 -3.047 -1.927", "H 2.064 -2.077 -1.750", "H 0.214 -0.725 -2.866", "H 3.386 2.766 -0.646", "H 1.957 2.783 -2.760", "H 3.199 0.662 -2.071", "H -0.487 -1.722 2.857", "H -2.908 0.090 0.506", "H -2.047 1.265 0.971", "H -1.590 -1.526 0.242", "H -2.332 -1.939 1.514", "H -0.587 1.740 -1.515", "H -2.066 1.567 -1.121"], "intermediate 1": ["O 1.085 2.484 -1.278", "Ge -0.125 1.262 -0.729", "O -0.988 0.212 -1.925", "O -0.498 1.118 1.023", "Ge -1.329 2.389 2.035", "O 1.217 -0.051 -0.583", "Ge 2.272 -0.281 0.892", "F -1.489 2.556 -0.938", "F 1.961 -1.197 -2.511", "O 0.780 -3.542 -1.559", "O -1.388 -1.357 1.781", "O -1.593 -2.276 -0.839", "H 0.633 3.322 -1.462", "H -1.781 0.674 -2.241", "H -2.836 2.347 1.741", "H -1.018 1.936 3.470", "H -0.701 3.753 1.713", "H 3.525 -0.974 0.335", "H 1.522 -1.174 1.888", "H 2.582 1.108 1.466", "H 1.621 -0.653 -1.649", "H -0.073 -3.139 -1.271", "H 1.266 -2.790 -1.951", "H -1.026 -0.471 1.528", "H -0.654 -1.797 2.236", "H -1.546 -2.042 0.117", "H -1.420 -1.416 -1.288"], "saddle 2": ["O 1.469 -0.877 -0.524", "Ge 0.323 0.516 -0.780", "O 0.127 1.731 0.519", "O -0.524 0.724 -2.341", "Ge 0.153 1.441 -3.862", "O -1.118 -0.593 -0.197", "Ge -2.396 -1.295 -1.296", "F 1.784 1.519 -1.433", "F -0.838 1.049 2.930", "O 1.578 -1.734 2.118", "O -1.047 -1.261 2.121", "O 1.682 0.645 3.563", "H 2.359 -0.599 -0.794", "H -0.338 1.416 1.333", "H 0.415 2.941 -3.652", "H 1.426 0.680 -4.267", "H -0.980 1.212 -4.878", "H -3.146 -2.268 -0.369", "H -1.702 -2.034 -2.448", "H -3.311 -0.161 -1.779", "H -1.022 -0.318 2.550", "H 1.623 -1.456 1.173", "H 1.756 -0.907 2.627", "H -1.113 -0.984 1.001", "H -0.104 -1.588 2.209", "H 0.736 0.873 3.354", "H 2.208 1.329 3.121"], "intermediate 2": ["O -1.820 2.492 0.985", "Ge -0.790 1.024 1.065", "O 0.835 1.069 1.820", "O -1.348 -0.477 0.273", "Ge -2.575 -1.643 0.960", "O 0.023 1.545 -0.705", "Ge -0.617 1.032 -2.365", "F -1.551 0.592 2.683", "F 2.426 1.641 -0.244", "O 2.913 -0.613 -1.458", "O 0.862 -2.113 -0.357", "O 1.582 -1.626 2.319", "H -1.612 2.996 0.182", "H 1.542 1.290 1.163", "H -1.941 -2.368 2.156", "H -2.823 -2.596 -0.220", "H -3.835 -0.855 1.343", "H -2.128 1.240 -2.253", "H -0.204 -0.421 -2.606", "H 0.064 2.012 -3.329", "H 1.052 1.630 -0.630", "H 2.779 -0.441 -2.402", "H 2.777 0.268 -1.014", "H 0.100 -1.502 -0.258", "H 1.564 -1.580 -0.799", "H 1.353 -0.673 2.286", "H 1.375 -1.923 1.404"], "saddle 3": ["O -1.698 2.266 1.315", "Ge -0.692 0.835 1.600", "O 1.037 1.048 1.808", "O -1.112 -0.614 0.700", "Ge -2.757 -1.365 0.374", "O -0.216 1.871 -0.921", "Ge -0.824 0.931 -2.356", "F -1.179 0.469 3.270", "F 2.285 1.649 -0.298", "O 2.726 -0.613 -1.489", "O 1.059 -2.238 0.017", "O 2.230 -1.450 2.449", "H -1.452 2.569 0.416", "H 1.552 1.291 0.964", "H -3.033 -2.312 1.550", "H -2.550 -2.100 -0.954", "H -3.772 -0.218 0.284", "H -2.338 0.852 -2.128", "H -0.160 -0.453 -2.369", "H -0.474 1.735 -3.623", "H 0.776 1.856 -0.830", "H 2.330 -0.524 -2.369", "H 2.580 0.275 -1.054", "H 0.277 -1.675 0.204", "H 1.636 -1.680 -0.559", "H 1.886 -0.537 2.371", "H 1.885 -1.868 1.628"], "the products' complex": ["O -1.386 -0.917 1.874", "Ge -0.254 0.464 2.118", "O 0.091 1.103 3.764", "O 0.526 1.195 0.682", "Ge 2.211 0.831 0.077", "O -1.230 1.693 -1.348", "Ge -0.406 1.685 -2.973", "F -1.670 1.625 1.987", "F 1.214 -0.741 2.321", "O 0.405 -3.047 1.078", "O -0.164 -2.155 -1.498", "O -2.391 -0.727 -0.738", "H -0.893 -1.754 1.742", "H 0.854 0.633 4.135", "H 3.210 1.099 1.211", "H 2.261 -0.616 -0.433", "H 2.367 1.840 -1.072", "H -1.571 1.635 -3.971", "H 0.417 2.979 -3.105", "H 0.490 0.438 -3.058", "H 0.490 -1.474 -1.722", "H -0.580 1.583 -0.608", "H 0.963 -2.344 1.464", "H -0.988 -1.644 -1.290", "H 0.265 -2.765 0.143", "H -2.070 0.170 -0.999", "H -2.161 -0.787 0.217"]}, "run_times": ["search by a learned potential (OrbMol-v2) plus a model of solvation (27 atoms): 717 s on 32 vCPUs (AMD EPYC).", "convergence of saddles, with the descents to their ends, by B3LYP-D4 in C-PCM water, in PySCF, 4 runs (27 atoms): 1,070 to 3,433 s each on 16 vCPUs (AMD EPYC, Intel Xeon).", "relaxation of the lowest candidates by B3LYP-D4 in C-PCM water, in PySCF, 5 runs (27 atoms): 47 to 832 s each on 16 vCPUs (AMD EPYC).", "vibrations by B3LYP-D4 in C-PCM water, in PySCF, 7 runs (27 atoms): 721 to 1,469 s each on 32 vCPUs (AMD EPYC, Intel Xeon).", "search by a learned potential (OrbMol-v2) plus a model of solvation, 3 runs (11 to 15 atoms): 97 to 333 s each on 16 vCPUs (AMD EPYC).", "relaxation of the lowest candidates by B3LYP-D4 in C-PCM water, in PySCF (15 atoms): 346 s on 8 vCPUs (Intel Xeon).", "vibrations by B3LYP-D4 in C-PCM water, in PySCF (15 atoms): 183 s on 16 vCPUs (AMD EPYC).", "relaxation of the lowest candidates by B3LYP-D4 in C-PCM water, in PySCF, 4 runs (2 to 12 atoms): 12 to 394 s each on 4 vCPUs (AMD EPYC).", "vibrations by B3LYP-D4 in C-PCM water, in PySCF, 4 runs (2 to 12 atoms): 7 to 235 s each on 4 vCPUs (AMD EPYC).", "search by a learned potential (OrbMol-v2) plus a model of solvation, 2 runs (2 to 6 atoms): 11 to 14 s each on 4 vCPUs (AMD EPYC).", "def2-TZVPD single points in PySCF, in four functionals in SMD water, and in ωB97M-V also in C-PCM and a vacuum, 7 runs (27 atoms): 768 to 1,121 s each on 8 vCPUs (AMD EPYC, Intel Xeon).", "def2-TZVPD single points in PySCF, in four functionals in SMD water, and in ωB97M-V also in C-PCM and a vacuum, 5 runs (2 to 15 atoms): 11 to 378 s each on 4 vCPUs (AMD EPYC, Intel Xeon)."]}